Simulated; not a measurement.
{"formula": "Ca16Si17N34", "space_group": "F-43m", "property": "Bader charges", "method": {"name": "r²SCAN, with Bader's analysis of the density", "program": "our DFT code", "known_error": "In our tests on over 100 crystals, our DFT code's and VASP's mean charges of an element differed by 0.01 e in the median, and by about 0.3 e at most, in perchlorates, where our DFT code's match a calculation with all the electrons."}, "notes": ["Sites are numbered by element in the order of the structure's list, and are given only where an element's atoms differ by 0.05 e or more.", "A Bader charge is not an oxidation state: in a salt it's usually smaller, and in an alloy it also counts how the atoms share the space.", "Our own script averages the atoms' charges, and gives any maximum of the density on a bond between two like atoms of a non-metal or metalloid to those atoms.", "Electrons between the atoms, as in an electride, count as an atom's unless the density has a maximum there."], "caution": "The crystal's structure or ground state is in some doubt; see the notes after the results.", "values": {"mean_charges_e": {"Ca": 1.53, "Si": 3.15, "N": -2.29}, "charges_of_unlike_sites_e": {"Ca1": 1.45, "Ca2": 1.56, "Ca3": 1.54, "N1": -2.51, "N2": -2.44, "N3": -2.34, "N4": -2.06, "N5": -2.33, "N6": -2.3}, "mean_basin_volumes_Å3": {"Ca": 12.4, "Si": 3.2, "N": 17.3}}, "structure": {"cell": {"a": 14.994}, "sites": [["Ca", "16e", 0.4229, 0.4229, 0.4229], ["Ca", "24f", 0.2117, 0, 0], ["Ca", "24g", 0.503, 0.25, 0.25], ["Si", "4a", 0, 0, 0], ["Si", "16e", 0.1346, 0.1346, 0.1346], ["Si", "16e", 0.3196, 0.3196, 0.3196], ["Si", "16e", 0.6366, 0.6366, 0.6366], ["Si", "16e", 0.8224, 0.8224, 0.8224], ["N", "4c", 0.25, 0.25, 0.25], ["N", "4d", 0.75, 0.75, 0.75], ["N", "16e", 0.0682, 0.0682, 0.0682], ["N", "16e", 0.5728, 0.5728, 0.5728], ["N", "48h", 0.1161, 0.1161, 0.2493], ["N", "48h", 0.1157, 0.1157, 0.75]], "relaxed_in": "r²SCAN", "starting_structure": "a calculated one from the Materials Project"}, "ground_state": {"method": "r²SCAN", "program": "our DFT code", "energy_above_hull_meV_per_atom": 48, "magnetic_order": "ferromagnetic"}, "notes_on_the_results": {"notes": ["The remaining notes are on the crystal's structure and ground state.", "DFT often gives a metal weak moments that the real one lacks, so this one's may not be real.", "The ground state's Fermi level lies about 0.4 eV below a gap of about 3.0 eV, with 2 holes between them for every 67 atoms. A functional without exact exchange, or a high symmetry, can spread out a carrier that the real crystal traps."]}, "run_times": {"this_property": ["Our DFT code, r²SCAN single point with Bader charges (67 atoms, 5×5×5 k-mesh, spin-polarised): 2.0 min on 16 vCPUs (AMD EPYC)."]}}